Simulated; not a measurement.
{"formula": "Ti6TaRh5", "space_group": "Immm", "property": "electric field gradients and quadrupole couplings", "method": {"name": "r²SCAN", "program": "dft", "known_error": "In our tests on 74 crystals, 83 quadrupole couplings of various elements lay typically 10% from the measured ones, and within 25% four times in five, though small ones can be far off."}, "notes": ["The gradients are for atoms at rest. Vzz is the tensor's principal value of largest size. A coupling is the size of eQVzz/h, for the isotope's tabulated quadrupole moment Q (Stone, IAEA, INDC(NDS)-0833, 2021). A site's number counts its element's sites in the structure's order.", "Spin–orbit coupling is left out, which can move the gradients at and beside Ta. In our tests it moved some heavy elements' by next to nothing, and Bi's in Bi₂Se₃ by over half."], "caution": "Some of these results are doubtful; see the notes after them.", "structure": {"cell": {"a": 4.34, "b": 6.376, "c": 13.016}, "sites": [["Ti", "4g", 0, 0.2504, 0], ["Ti", "8l", 0, 0.2507, 0.333], ["Ta", "2b", 0, 0.5, 0.5], ["Rh", "2c", 0.5, 0.5, 0], ["Rh", "4i", 0, 0, 0.1712], ["Rh", "4j", 0.5, 0, 0.3341]], "relaxed_in": "r²SCAN", "starting_structure": "a calculated one from the Alexandria database"}, "values": {"sites": {"Ti1": {"Vzz_1e21_V_per_m2": -1.16, "asymmetry": 0.97, "Vzz_axis": "along a", "isotope": "49Ti", "quadrupole_coupling_size_MHz": 6.93, "highest_NQR_line_MHz": 1.34}, "Ti2": {"Vzz_1e21_V_per_m2": -0.82, "asymmetry": 0.91, "Vzz_axis": "towards a neighbouring Rh", "isotope": "49Ti", "quadrupole_coupling_size_MHz": 4.91, "highest_NQR_line_MHz": 0.959}, "Ta": {"Vzz_1e21_V_per_m2": -2.93, "asymmetry": 0.18, "isotope": "181Ta", "quadrupole_coupling_size_MHz": 225, "highest_NQR_line_MHz": 48.0}, "Rh1": {"Vzz_1e21_V_per_m2": -6.45, "asymmetry": 0.11}, "Rh2": {"Vzz_1e21_V_per_m2": 4.27, "asymmetry": 0.03}, "Rh3": {"Vzz_1e21_V_per_m2": 1.07, "asymmetry": 0.33}}}, "ground_state": {"method": "r²SCAN", "program": "dft", "energy_above_hull_meV_per_atom": 18, "magnetic_order": "none"}, "notes_on_the_results": {"notes": ["At Ta, Rh1, Rh2 and Rh3, a coarser mesh of k-points may change the gradient by up to a quarter, or by 0.04 × 10²¹ V/m² where it is small.", "Where the asymmetry is near 1, Vzz's sign and axis say little."]}, "run_times": {"this_property": ["r²SCAN single point with electric field gradients (12 atoms, 1,080 k-points): 16 s on 16 vCPUs (AMD EPYC).", "r²SCAN single point with electric field gradients (12 atoms, 480 k-points): 37 s on 4 vCPUs (AMD EPYC).", "Together these used 6.7 vCPU-minutes."]}}